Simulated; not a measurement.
{"material": "amorphous Al₃O₃N", "defect": "interstitial Cl", "method": "These results are calculated by density functional theory, in the hybrid HSE06 unless a key names another functional. The film is modelled by 6 periodic cells, with no surface, which were chosen from 12 for a low energy and a wide gap. First the learned potential PET-MAD-S 1.6 quenched them from the melt at about 60 K/ps, with springs to keep hot anions from pairing. r²SCAN then aged each by keeping whichever of over 100 local disturbances lowered it, and r²SCAN+rVV10 relaxed it to zero stress. Plain r²SCAN then relaxed its atoms once more. Each site is a random hollow of a cell. The film only relaxes about the defect, and isn't melted or annealed with it, so an impurity that was there during growth may be bonded otherwise. The search can move the defect by a bond or more, and to another place at each charge. Our plane-wave PAW DFT code relaxed each charge at fixed volume and spin, first in r²SCAN (500 eV) from distorted starts and from the neighbouring charges' structures, and then in HSE06 (450 eV) from the best of those, at the k-point (¼, ¼, ¼), with Γ too for the band edges. Spin–orbit coupling and zero-point motion are left out. Charged cells have Kumagai and Oba's correction, and vertical levels that of Gake et al., both in our own code, with the film's dielectric constants from perturbation theory in r²SCAN, at Γ in one to three of its cells.", "known_error": "In our tests, mostly on vacancies, H and main-group guests in oxides and nitrides, a site's thermodynamic level in HSE06 moved by 0.05 eV in VASP at the same structures (root mean square), by 0.2 in a cell four times as large, and by 0.2 with 60% more starts, which moved a mean of six sites by 0.1. Most hardly moved, and a few by 1 eV or more. Those starts moved HSE06's vertical levels by 0.4 eV, and formation energies in both HSE06 and r²SCAN by 0.2, apart from two sites in Si₃N₄. Where we compared them, HSE06's gaps of such cells lay from about 1.5 eV under measured ones (SiO₂ and AlN) to about 1 over (Nb₂O₅), so whether a level near an edge is in a real film's gap isn't settled.", "check_against_measurements": "We found no measured level of an identified defect in an amorphous nitride. In HSE06, eleven vertical levels in amorphous oxides were 0.9 eV from measured absorption, photoemission and detrapping energies (root mean square), which misses our bar of 0.6, though an absorption also has the attraction that these leave out. The error in a change was 1.2 eV, against 2.1 for predicting none. HSE06's thermodynamic levels in two silicate glasses failed against redox potentials in melts: under 80% of pairs were in order, and changes were worse than predicting none. A melt compensates each charge and these cells don't, and the errors follow the defect's charge, by about 1 eV for each unit.", "definitions": "A level is the Fermi level at which two relaxed charges are equal in energy, whatever barrier lies between them. A vertical level keeps the atoms of its first charge, and has no attraction between electron and hole. Each method's edges are its own highest filled and lowest empty levels of the same cell with nothing added. They can be tail states, and they and the film's own traps can lie on the miscoordinated atoms that a fast quench leaves. U is the level at which a charge gains an electron less that at which it loses one. It is given only at sites where every carrier is on or beside the defect, so its mean needn't be the difference of the mean levels. A carrier counts as spread if under about half of it lies in a sphere of 15 atoms' volume. So small a cell can't hold a shallow, hydrogen-like state. A state with no unpaired electron is spin-restricted. Each method has its own state of each charge, which is the lowest that it found, except that one with a spread carrier has to be 0.7 eV lower to count, and one with a carrier trapped elsewhere 0.5 eV. Charges that weren't tried can be lower, as the film itself can trap further carriers. A bond is any contact within 0.45 Å of the covalent radii's sum that no third atom bridges at over 80°. Formation energies have the Fermi level at the method's own valence edge, and exchange atoms with Cl₂ molecules. They leave out what the glass itself gained, where undoing the defect shows a gain. An atom's spin or share is that in its Voronoi cell.", "charges_tried": ["+1", "0", "−1"], "site": "2 of 6", "place_angstrom": [6.15, 5.77, 2.72], "the_host_cells_atoms_by_number_of_bonds_in_r2scan": {"Al": {"4": 33, "5": 14, "6": 1}, "N": {"4": 16}, "O": {"2": 1, "3": 46, "4": 1}}, "structure_before_relaxing_made_from_the_r2scan_host": {"lattice_angstrom": [[10.83, -0.021, -0.147], [-0.018, 10.621, 0.015], [-0.146, 0.015, 10.441]], "positions_angstrom": {"Al1": [10.69, 5.09, 6.1], "Al2": [5.33, 10.4, 3.78], "Al3": [3.83, 0.73, 1.38], "Al4": [0.95, 2.64, 6.53], "Al5": [10.08, 8.61, 6.7], "Al6": [8.13, 3.46, 7.27], "Al7": [7.91, 5.09, 4.01], "Al8": [6.47, 2.72, 2.48], "Al9": [2.58, 6.71, 5.22], "Al10": [0.28, -0.1, 8.35], "Al11": [0.52, 5.83, 0.44], "Al12": [1.4, 1.16, 0.45], "Al13": [2.4, 9.8, 6.02], "Al14": [5.52, 9.74, 6.76], "Al15": [6.26, 5.84, 8.37], "Al16": [10.57, 10.01, 4.4], "Al17": [7.61, 9.39, 5.25], "Al18": [5.13, 4.28, 5.08], "Al19": [6.81, 8.02, 2.64], "Al20": [9.78, 3.62, 1.84], "Al21": [5.9, 6.08, 0.78], "Al22": [2.0, 3.89, 9.03], "Al23": [5.61, 6.8, 5.37], "Al24": [7.56, 3.8, 10.16], "Al25": [9.07, 10.27, 0.11], "Al26": [6.55, 1.73, 5.51], "Al27": [9.34, 2.59, 4.32], "Al28": [3.84, 0.28, 8.81], "Al29": [3.45, 6.28, -0.08], "Al30": [4.07, 6.45, 3.14], "Al31": [4.03, 7.61, 7.81], "Al32": [8.48, 0.0, 2.88], "Al33": [1.47, 7.63, 7.89], "Al34": [8.14, 0.36, 7.85], "Al35": [9.42, 7.2, 4.07], "Al36": [9.36, 6.21, 8.26], "Al37": [2.45, 9.14, 3.05], "Al38": [1.61, 2.55, 3.37], "Al39": [6.6, 0.96, -0.03], "Al40": [2.16, 9.0, 0.1], "Al41": [8.26, 7.08, 0.03], "Al42": [3.68, 1.49, 5.9], "Al43": [1.11, 5.94, 3.24], "Al44": [5.14, 3.01, 8.13], "Al45": [5.31, 8.86, -0.07], "Al46": [10.78, 8.47, 1.59], "Al47": [10.2, 2.21, 9.25], "Al48": [3.98, 3.88, 2.24], "N49": [4.31, 5.56, 1.53], "N50": [4.08, 5.74, 4.91], "N51": [10.48, 0.5, 9.99], "N52": [4.77, 9.23, 8.45], "N53": [2.74, 0.24, 10.27], "N54": [6.61, 7.81, 0.82], "N55": [2.71, 8.03, 6.5], "N56": [2.49, 7.31, 3.38], "N57": [9.31, 8.7, 5.09], "N58": [7.06, 0.17, 6.4], "N59": [6.74, 4.03, 8.42], "N60": [4.36, 10.44, 5.41], "N61": [8.26, 3.55, 3.0], "N62": [5.06, 2.73, 6.18], "N63": [-0.16, 6.99, 7.38], "N64": [7.04, 9.61, 3.5], "O65": [1.22, 4.16, 7.43], "O66": [0.57, 9.86, 6.54], "O67": [10.7, 7.27, 2.91], "O68": [7.95, 6.73, 3.15], "O69": [5.43, 3.91, 3.37], "O70": [5.04, 6.16, 9.61], "O71": [2.9, 0.61, 7.28], "O72": [1.05, 7.47, 0.61], "O73": [1.55, 9.93, 4.37], "O74": [9.31, 0.78, 4.34], "O75": [8.66, 2.04, 8.21], "O76": [3.65, 3.57, 8.73], "O77": [5.44, 7.45, 3.58], "O78": [5.31, 1.39, 8.89], "O79": [1.87, 5.15, 10.28], "O80": [1.11, 5.73, 5.05], "O81": [7.54, -0.07, 9.43], "O82": [1.16, 2.73, -0.46], "O83": [10.95, 5.01, 1.82], "O84": [4.59, 2.29, 1.76], "O85": [6.26, 1.41, 3.76], "O86": [10.7, 2.56, 2.94], "O87": [9.31, 8.52, 0.47], "O88": [3.93, 10.11, 2.73], "O89": [5.23, 6.51, 7.14], "O90": [6.66, 5.3, 5.25], "O91": [7.48, 5.35, 0.52], "O92": [7.72, 6.85, 8.64], "O93": [2.14, 1.5, 2.04], "O94": [9.98, 9.72, 2.68], "O95": [10.52, 3.32, 5.43], "O96": [9.37, 5.64, 4.89], "O97": [2.41, 4.09, 3.03], "O98": [6.35, 8.34, 5.93], "O99": [9.41, 3.28, 0.08], "O100": [9.66, 6.06, 9.97], "O101": [9.35, 4.68, 7.42], "O102": [9.41, 9.77, 7.85], "O103": [1.44, 9.54, 1.67], "O104": [2.12, 2.13, 5.17], "O105": [2.76, 6.8, 8.72], "O106": [6.78, 2.63, 0.64], "O107": [5.39, 10.5, 0.67], "O108": [8.13, 0.56, 1.3], "O109": [7.92, 2.83, 5.64], "O110": [3.71, 8.1, 0.36], "O111": [0.3, 1.59, 7.77], "O112": [1.25, 9.09, 8.89], "Cl113": [6.15, 5.77, 2.72]}}, "gap_in_hse06_ev": 4.77, "gap_in_r2scan_ev": 3.84, "levels": [{"charges": "+1/0", "above_valence_edge_in_hse06_ev": 2.34, "below_conduction_edge_in_hse06_ev": 2.43, "above_valence_edge_in_r2scan_ev": 1.47, "notes_on_hse06": ["Here a carrier lies mainly on the film's atoms beyond the defect's first neighbours at charge +1, in a trap that the film has anyway or that the defect made."]}, {"charges": "0/−1", "above_valence_edge_in_hse06_ev": 0.94, "below_conduction_edge_in_hse06_ev": 3.83, "above_valence_edge_in_r2scan_ev": 0.17, "notes_on_hse06": ["Here the spin changes on the atoms beside the Cl, and hardly on the Cl itself."]}, {"charges": "+1/−1", "above_valence_edge_in_hse06_ev": 1.64, "below_conduction_edge_in_hse06_ev": 3.13, "above_valence_edge_in_r2scan_ev": 0.82, "notes_on_hse06": ["Here a carrier lies mainly on the film's atoms beyond the defect's first neighbours at charge +1, in a trap that the film has anyway or that the defect made."]}], "vertical_levels": [{"from_charge": "0", "to_charge": "−1", "above_valence_edge_in_hse06_ev": 3.62, "below_conduction_edge_in_hse06_ev": 1.14}], "states_in_hse06": [{"charge": "+1", "unpaired_electrons": 0, "carriers": "some trapped elsewhere in the film", "lowest_of_the_charges_tried_at_fermi_levels": "below 1.64 eV", "formation_energy_in_hse06_ev": 1.22, "formation_energy_in_r2scan_ev": 1.86, "correction_included_in_hse06_ev": 0.58, "bonds_of_the_added_Cl": "Al at 2.41, Al at 2.44, Al at 2.55 Å", "new_bonds_between_anions": ["N50–O89 at 1.49 Å"], "trapped_pairs": [{"what": "two holes, in a new bond", "mainly_on": [{"atom": "N50", "from_the_added_atom_angstrom": 5.3, "bonds": "O at 1.49, Al at 1.87, Al at 1.89, Al at 1.93 Å"}, {"atom": "O89", "from_the_added_atom_angstrom": 6.0, "bonds": "N at 1.49, Al at 1.89, Al at 1.94 Å"}]}], "other_minima": [{"uncorrected_energy_over_this_in_hse06_ev": 0.73, "unpaired_electrons": 0, "carriers": "on or beside the defect"}, {"uncorrected_energy_over_this_in_hse06_ev": 1.04, "unpaired_electrons": 2}, {"uncorrected_energy_over_this_in_hse06_ev": 1.69, "unpaired_electrons": 2}], "unpaired_electrons_tried_in_either_method": [0, 2], "starts": {"HSE06": 4, "r²SCAN": 25}, "largest_force_ev_per_angstrom": 0.014, "relaxed_positions_of_atoms_that_moved_over_0.15_angstrom": {"Al1": [10.85, 5.05, 6.06], "Al4": [0.91, 2.46, 6.46], "Al7": [8.09, 4.49, 4.53], "Al9": [2.75, 6.8, 5.2], "Al15": [6.37, 5.78, 8.07], "Al16": [10.46, 9.9, 4.22], "Al17": [7.51, 9.12, 5.16], "Al21": [5.87, 6.21, 0.44], "Al22": [1.88, 3.7, 8.93], "Al23": [5.95, 6.84, 4.86], "Al27": [9.6, 2.43, 4.07], "Al29": [3.56, 5.55, -0.66], "Al30": [3.91, 7.05, 2.13], "Al48": [4.07, 4.02, 2.21], "N49": [4.3, 5.5, 1.1], "N50": [4.39, 5.93, 5.54], "N61": [8.33, 3.38, 3.03], "N64": [6.87, 9.67, 3.45], "O65": [1.3, 3.98, 7.3], "O66": [0.73, 9.7, 6.82], "O67": [10.76, 7.38, 3.12], "O68": [7.55, 7.38, 4.18], "O69": [5.45, 4.09, 3.4], "O70": [5.11, 6.39, 9.2], "O72": [1.12, 7.4, 0.82], "O73": [1.43, 9.91, 4.46], "O76": [3.67, 3.93, 8.87], "O77": [5.34, 7.22, 3.16], "O78": [5.19, 1.49, 8.95], "O79": [1.69, 5.04, 10.02], "O80": [1.3, 5.72, 5.04], "O82": [1.17, 2.58, -0.49], "O86": [10.83, 2.58, 2.78], "O89": [4.83, 6.1, 6.96], "O90": [6.74, 5.23, 5.38], "O91": [7.33, 5.4, 0.02], "O92": [7.8, 6.83, 8.36], "O94": [9.79, 9.64, 2.58], "O97": [2.56, 4.16, 3.09], "O98": [6.1, 8.25, 5.98], "O101": [9.46, 4.57, 7.4], "O105": [2.76, 6.91, 8.84], "O110": [3.82, 8.24, 0.74], "O112": [1.19, 8.99, 9.1], "Cl113": [8.49, 6.17, 2.15]}}, {"charge": "0", "unpaired_electrons": 1, "carriers": "on or beside the defect", "formation_energy_in_hse06_ev": 3.55, "formation_energy_in_r2scan_ev": 3.33, "bonds_of_the_added_Cl": "Al at 2.23, Al at 2.30, Al at 2.34 Å", "atoms_with_most_spin": [{"atom": "N61", "spin": 0.73, "from_the_added_atom_angstrom": 2.4, "bonds": "Al at 1.86, Al at 1.86, Al at 1.87 Å"}, {"atom": "Cl113", "spin": 0.14}], "other_minima": [{"uncorrected_energy_over_this_in_hse06_ev": 0.05, "unpaired_electrons": 1}], "unpaired_electrons_tried_in_either_method": [1], "starts": {"HSE06": 2, "r²SCAN": 18}, "largest_force_ev_per_angstrom": 0.012, "relaxed_positions_of_atoms_that_moved_over_0.15_angstrom": {"Al7": [8.02, 5.24, 4.19], "Al8": [5.87, 2.57, 2.35], "Al18": [4.98, 4.2, 5.08], "Al20": [9.96, 3.63, 1.79], "Al35": [9.53, 7.28, 4.14], "Al48": [3.66, 3.91, 2.15], "N61": [8.76, 3.85, 3.19], "O68": [8.04, 6.86, 3.3], "O69": [4.68, 3.4, 3.54], "O84": [4.38, 2.41, 1.38], "O91": [7.37, 5.42, 0.03], "O92": [7.75, 6.95, 8.52], "O96": [9.39, 5.82, 5.11], "O97": [2.16, 4.19, 3.02], "Cl113": [6.68, 4.64, 2.41]}}, {"charge": "−1", "unpaired_electrons": 0, "lowest_of_the_charges_tried_at_fermi_levels": "above 1.64 eV", "formation_energy_in_hse06_ev": 4.49, "formation_energy_in_r2scan_ev": 3.5, "correction_included_in_hse06_ev": 0.09, "bonds_of_the_added_Cl": "Al at 2.30, Al at 2.40, Al at 2.56 Å", "other_minima": [{"uncorrected_energy_over_this_in_hse06_ev": 0.23, "unpaired_electrons": 0}], "unpaired_electrons_tried_in_either_method": [0], "starts": {"HSE06": 2, "r²SCAN": 12}, "largest_force_ev_per_angstrom": 0.008, "relaxed_positions_of_atoms_that_moved_over_0.15_angstrom": {"Al3": [3.75, 0.96, 1.29], "Al8": [7.26, 2.27, 2.31], "Al11": [0.44, 5.71, 0.48], "Al16": [10.68, 9.98, 4.52], "Al17": [7.54, 9.26, 5.31], "Al18": [4.55, 3.83, 4.78], "Al20": [9.96, 3.53, 1.89], "Al21": [5.76, 6.24, 0.59], "Al23": [5.65, 6.56, 5.35], "Al25": [9.05, 10.42, 0.31], "Al27": [9.53, 2.54, 4.35], "Al28": [3.78, 0.31, 8.67], "Al29": [2.96, 6.67, 0.2], "Al31": [4.11, 7.45, 8.02], "Al32": [8.59, -0.14, 3.12], "Al38": [1.91, 2.57, 3.46], "Al39": [6.36, 1.12, -0.32], "Al40": [2.22, 9.3, 0.04], "Al42": [3.61, 1.48, 5.6], "Al44": [5.1, 3.1, 7.96], "Al48": [3.31, 4.13, 1.38], "N49": [4.16, 5.78, 1.34], "N50": [4.07, 5.56, 4.82], "N53": [2.68, 0.4, 10.15], "N61": [8.51, 3.45, 3.03], "O69": [3.69, 2.47, 4.0], "O70": [5.14, 6.58, 9.4], "O72": [1.24, 7.24, 0.68], "O74": [9.46, 0.74, 4.45], "O76": [3.64, 3.7, 8.59], "O77": [5.5, 7.27, 3.56], "O78": [5.21, 1.47, 8.72], "O79": [1.9, 4.97, 10.49], "O81": [7.55, 0.09, 9.58], "O84": [4.12, 2.66, 1.01], "O86": [10.92, 2.58, 3.04], "O88": [3.94, 10.24, 2.62], "O89": [5.15, 6.37, 7.06], "O90": [6.9, 5.35, 5.34], "O91": [7.35, 5.44, 0.4], "O97": [2.27, 4.33, 2.82], "O104": [1.83, 1.99, 5.32], "O105": [2.64, 6.78, 8.87], "O107": [5.35, 10.67, 0.61], "O108": [8.3, 0.79, 1.67], "O110": [3.67, 8.34, 0.36], "Cl113": [5.85, 4.13, 2.91]}}]}